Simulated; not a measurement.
{"formula": "NpI3Cl", "space_group": "Cmcm", "property": "magnetic ground state among collinear orders", "method": {"name": "r²SCAN+rVV10", "program": "dft", "known_error": "On compounds of Ce, Yb and the actinides in our tests, it told rightly whether a magnet has a net moment or is an antiferromagnet in 29 of 41, and gave moments to 30 of 43 that have no magnetic order."}, "notes": ["The moments are spins alone, and a site's is that within a sphere whose radius is about 0.4 of its atom's shortest bond.", "A label such as I1 counts that element's sites, in the structure's order.", "The values with spin–orbit coupling rest on a further run, with no atom moved and the spins started along c. All the others leave it out. A small change in an actinide's spin doesn't show that the coupling matters little.", "A partly filled 5f shell has several states in r²SCAN, and a calculation can end in one that is up to 0.1 eV per atom above the lowest, with another gap and another ranking of the magnetic orders.", "The moments on neptunium are the spins alone, without the orbital moment, which opposes the spin and is usually as large or larger. The real moments on neptunium, and their order, may be quite different, or they may vanish.", "r²SCAN puts the filled 5f levels of neptunium too high and the empty ones too low, so the real gap may be much wider than r²SCAN's, as it was by 1.5 to 2 eV in our tests of three dioxides.", "With spin–orbit coupling a gap in r²SCAN+rVV10 is usually too narrow, so it needn't be nearer the real one than the gap without."], "caution": "Some of these results are doubtful; see the notes after them.", "values": {"magnetic_order": "antiferromagnetic", "kind_of_order_is_decided_in_this_method": false, "net_moment_μB_per_formula_unit": 0.0, "site_moments_μB": {"Np": [2.92, -2.92], "I1": [0.08, -0.08], "I2": [0.05, -0.05], "Cl": [0.05, -0.05]}, "with_spin_orbit": {"sizes_of_spin_moments_μB": {"Np": 2.76}}, "without_it_on_the_same_k_points": {"sizes_of_spin_moments_μB": {"Np": 2.92}}, "list_of_orders_from_another_structure_or_filling": [{"order": "the ground state's order (spins opposed in none of the Np–Np pairs at 4.46 Å, half at 6.90 Å and half at 7.31 Å)", "energy_meV_per_magnetic_atom": -318}, {"order": "spins opposed in all of the Np–Np pairs at 4.46 Å, half at 6.90 Å and half at 7.31 Å", "energy_meV_per_magnetic_atom": -315}, {"order": "spins opposed in all of the Np–Np pairs at 4.46 Å, none at 6.90 Å and half at 7.31 Å", "energy_meV_per_magnetic_atom": -185}, {"order": "spins opposed in all of the Np–Np pairs at 4.46 Å, all at 6.90 Å and half at 7.31 Å", "energy_meV_per_magnetic_atom": -185}, {"order": "parallel spins", "energy_meV_per_magnetic_atom": 0}]}, "structure": {"cell": {"a": 4.399, "b": 17.022, "c": 11.018}, "sites": [["Np", "4c", 0, 0.1238, 0.25], ["I", "4c", 0, 0.9535, 0.25], ["I", "8f", 0, 0.3759, 0.5555], ["Cl", "4c", 0, 0.2698, 0.25]], "relaxed_in": "r²SCAN+rVV10", "starting_structure": "a calculated one from the Alexandria database"}, "ground_state": {"method": "r²SCAN+rVV10", "program": "dft", "energy_above_hull_meV_per_atom": 83}, "notes_on_the_results": {"notes": ["By their coarse meshes of k-points, the list's energies can be several meV off.", "The runs in the list of orders had another structure, spin state or filling of the orbitals than the ground state, so their energies don't measure the coupling of its spins.", "Spins are parallel out to 4.40 Å, and opposed in half of the Np–Np pairs at 6.94 Å and in half at 7.33 Å.", "This is the lowest state found from 14 collinear starts. The list's distances and energies, per Np, are from rougher runs with fewer k-points, on the structure relaxed from parallel spins. With the two compared states relaxed and with the full k-points, this state lies 320 meV per Np below parallel spins. The list leaves out further states, from −0.7 up.", "The ground state's band edges weren't searched for again with spin–orbit coupling, so its gap with that may be too wide.", "Its orders lie further apart than couplings of spins could put them, mostly by their fillings of the 5f orbitals, so the order is in doubt."]}}